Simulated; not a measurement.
{"formula": "ReCl6", "space_group": "R-3", "property": "magnetic ground state among collinear orders", "method": {"name": "r²SCAN+rVV10", "program": "dft", "known_error": "On oxides and halides that come out as metals without a U in our tests, it told rightly whether a magnet has a net moment or is an antiferromagnet in 25 of 44, and gave moments to 32 of 38 that have no magnetic order. Its competing phases and elements may have used any of our builds. Put on one zero, their energies agreed within 0.13 meV per atom in nine of ten, but about one magnetic run in fifty ended in another state."}, "notes": ["The moments are spins alone, and a site's is that within a sphere whose radius is about 0.4 of its atom's shortest bond. That holds only a third to three quarters of a 4d or 5d ion's spin.", "The values with spin–orbit coupling rest on a further run, with no atom moved and the spins started along c. All the others leave it out.", "The polarisation is averaged over about 0.1 eV.", "Without a U, r²SCAN+rVV10 can turn an insulating oxide or halide with moments into a metal.", "The magnetic orders were compared without spin–orbit coupling, which is strong on Re, and can change which is lowest.", "r²SCAN+rVV10 can give a metal moments that are too large, or that the real one lacks, and can choose the wrong order."], "caution": "Some of these results are doubtful; see the notes after them.", "structure": {"cell": {"a": 5.942, "c": 16.279}, "sites": [["Re", "3a", 0, 0, 0], ["Cl", "18f", 0.0049, 0.3163, 0.0806]], "relaxed_in": "r²SCAN+rVV10", "starting_structure": "a calculated one from the Materials Project"}, "values": {"magnetic_order": "ferromagnetic", "kind_of_order_is_decided_in_this_method": true, "net_moment_μB_per_formula_unit": 1.0, "magnetisation_T": 0.07, "site_moments_μB": {"Re": 0.67}, "spin_polarisation_at_fermi_level_percent": 100, "whole_band_gap_of_the_insulating_spin_eV": 1.47, "with_spin_orbit": {"sizes_of_spin_moments_μB": {"Re": 0.63}, "net_spin_moment_μB_per_formula_unit": 0.95}, "without_it_on_the_same_k_points": {"sizes_of_spin_moments_μB": {"Re": 0.67}, "net_spin_moment_μB_per_formula_unit": 1.0}, "list_of_orders": [{"order": "parallel spins", "energy_meV_per_magnetic_atom": 0}, {"order": "spins opposed in none of the Re–Re pairs at 5.94 Å and half at 6.42 Å", "energy_meV_per_magnetic_atom": 20}, {"order": "spins opposed in none of the Re–Re pairs at 5.94 Å and all at 6.42 Å", "energy_meV_per_magnetic_atom": 33}, {"order": "spins opposed in 2/3 of the Re–Re pairs at 5.94 Å and 1/3 at 6.42 Å", "energy_meV_per_magnetic_atom": 50}]}, "ground_state": {"method": "r²SCAN+rVV10", "program": "dft", "energy_above_hull_meV_per_atom": 0}, "notes_on_the_results": {"notes": ["By their coarse meshes of k-points, the list's energies can be several meV off.", "This is the lowest state found from eight collinear starts. The list's distances and energies, per Re, are from rougher runs with fewer k-points, on the structure relaxed from parallel spins. With the two compared states relaxed and with the full k-points, the best other state of short period (spins opposed in none of the pairs at 5.94 Å and all at 6.42 Å) lies 30 meV per Re higher. An order that turns over less often, as with two layers up and two down, or unevenly, as with one spin in four, lies closer to parallel spins, at +18.3 meV per Re with the full k-points, but isn't counted as the best other state. The list leaves out further states, from +65 up.", "The Re ions lie on a symmetry axis and, by a rough count from the net moment, may have their d level partly filled. Uniform strains that split it led to no clearly lower state, but no run started from a Jahn–Teller distortion that alternates from ion to ion. So r²SCAN+rVV10 could have missed a gap that needs such a distortion, or an order of the orbitals or charges.", "It is a half-metal, with its gap in the minority spin. The crystal's molecules are separate and have unpaired electrons, so the run could miss a gap that needs those to stay on their own molecules, or the molecules to distort or pair up."]}}